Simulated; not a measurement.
{"formula": "SrCa5Sb4", "space_group": "C2/m", "property": "orbital make-up of the electronic states", "method": {"name": "r²SCAN+rVV10, with Löwdin's projections of the states", "program": "our DFT code", "known_error": "In our tests on 61 crystals, our DFT code and VASP agreed within 0.05 eV on a centre and 1 point on a share nine times in ten, but another choice of orbitals often changes a share by 10 to 60% of itself, and typically moves a centre by 0.1 eV, or by 0.3 for an early metal's d and 0.7 for a metal's p."}, "notes": ["Our DFT code projects the states on free atoms' orbitals, made orthogonal by Löwdin's method, and our own script averages over energy, so counts and shares are approximate.", "A shell's centre is the mean energy of the middle 80% of its filled states, over all its element's atoms, and its marks are the means around their 10% and 90% points. Its count includes its share of the bonds, so a formally empty shell has one too.", "Energies are from the valence-band top, and states are counted down to −17 eV. A shell may have gaps between its marks, so its centre is a mean and needn't be a level. Weight in a distant band can pull a mark far out, and the centre too.", "The shares of the highest filled and the lowest empty state are means over any states that are degenerate with them. Those within 0.3 eV can differ, since a flatter band nearby can outweigh that state.", "The rest of the states lies in shells that aren't named, such as most elements' outer s, or in no orbital, as between the atoms. Most metals' empty p shells aren't projected on, so their neighbours' counts and shares take in part of that weight.", "The empty d shells of Sr and Ca are projected on for the shares, and not for the counts.", "The d shells of Sr and Ca are wide enough to take in part of the neighbours' states, so their weight in the filled states can be too high.", "These states are calculated without spin–orbit coupling, which would split Sb 5p.", "The remaining notes are on the crystal's structure and ground state.", "Without spin–orbit coupling, a narrow gap in r²SCAN+rVV10 of a compound of Sb, Te, Hg or Tl can be too wide as well as too narrow."], "structure": {"cell": {"a": 17.311, "b": 5.066, "c": 7.878, "beta": 94.4}, "sites": [["Sr", "2a", 0, 0, 0], ["Ca", "2c", 0, 0, 0.5], ["Ca", "4i", 0.3303, 0, 0.9979], ["Ca", "4i", 0.3425, 0, 0.5245], ["Sb", "4i", 0.19, 0, 0.2461], ["Sb", "4i", 0.4686, 0, 0.2588]], "relaxed_in": "r²SCAN+rVV10", "starting_structure": "a calculated one from the Alexandria database"}, "values": {"filled_shells": {"Sb 5s": {"electrons_per_atom": 1.8, "centre_eV": -8.94, "lower_mark_eV": -9.3, "upper_mark_eV": -7.9}, "Sb 5p": {"electrons_per_atom": 5.0, "centre_eV": -2.06, "lower_mark_eV": -3.2, "upper_mark_eV": -1.0}}, "shares_within_0.3_eV_of_the_valence_band_top_percent": {"Sb 5p": 71, "Ca 3d": 17, "Sr 4d": 4, "Sb 5s": 1, "the rest": 8}, "shares_within_0.3_eV_of_the_conduction_band_bottom_percent": {"Ca 3d": 68, "Sr 4d": 13, "Sb 5p": 3, "the rest": 14}, "shares_of_the_highest_filled_state_percent": {"Sb 5p": 77, "Ca 3d": 16, "the rest": 7}, "shares_of_the_lowest_empty_state_percent": {"Ca 3d": 70, "Sr 4d": 13, "Sb 5p": 1, "Sb 5s": 1, "the rest": 15}}, "ground_state": {"method": "r²SCAN+rVV10", "program": "our DFT code", "energy_above_hull_meV_per_atom": 82, "magnetic_order": "none"}, "run_times": {"this_property": ["Our DFT code, r²SCAN+rVV10 single point with density of states, 2 runs (10 atoms, 144 k-points, 1,008-point k-mesh for the density of states): 45 s each on 16 vCPUs (AMD EPYC).", "Of these, the runs added for the analysis of the shells (methods run: r²SCAN+rVV10) used 12 vCPU-minutes.", "Of these, the runs added for the analysis of the band edges (methods run: r²SCAN+rVV10) used 12 vCPU-minutes.", "A calculation may also rest on runs that weren't added for it."]}}